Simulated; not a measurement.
{"formula": "FrCl4", "space_group": "P1", "property": "spin–orbit splittings at the band edges", "method": {"name": "r²SCAN with spin–orbit coupling", "program": "dft", "known_error": "In our tests on 11 semiconductors with no atom heavier than tellurium, r²SCAN's split-off energies were typically 5% under the measured ones (in Carrier and Wei, arXiv:cond-mat/0403409), while its gaps are usually too narrow, and its spin splittings have had only one test against measurement (Sakano et al., arXiv:1205.3005)."}, "notes": ["The bands, and so the gap, were made self-consistent with spin–orbit coupling, with no atom moved.", "Coordinates of k are in the reciprocal axes of the conventional cell.", "The remaining notes are on the crystal's structure and ground state.", "Nearly all the compounds of Fr from which the hull is built are copies of like elements' compounds, so a missing competing phase is likelier than usual.", "DFT overbinds the Cl₃⁻ ion. In our test of the free ion, Cl⁻ and Cl₂ bind by 1.07 eV in CCSD(T), but by 1.50 in r²SCAN and 1.29 in HSE06. So a crystal that holds it can seem more stable than it is, by about that difference for each ion. In our tests on three salts of Br₃⁻ and I₃⁻, which are measured from the solid halogens, r²SCAN and HSE06 differed by under 0.1 eV, against 0.6 to 0.7 for those of F₃⁻.", "The gap of a halide in r²SCAN+rVV10 is typically 25 to 35% too narrow, by our tests."], "caution": "The crystal's structure or ground state is in some doubt; see the notes after the results.", "values": {"r²SCAN_gap_without_the_coupling_eV": 2.44, "r²SCAN_gap_with_the_coupling_eV": 2.43, "valence_top_at": "near k = (0.28, 0.21, 0.41)", "conduction_bottom_at": "near k = (0.48, 0.02, 0.37)", "valence_spin_splitting_meV": 12, "conduction_spin_splitting_meV": 1, "conduction_spin_splitting_coefficient_α_eV_Å": "under 0.05"}, "structure": {"cell": {"a": 5.441, "b": 6.985, "c": 9.313, "alpha": 94.45, "beta": 91.87, "gamma": 105.21}, "sites": [["Fr", "1a", 0, 0, 0], ["Fr", "1a", 0.523, 0.5825, 0.4972], ["Cl", "1a", 0.1094, 0.8123, 0.3234], ["Cl", "1a", 0.3312, 0.6082, 0.1182], ["Cl", "1a", 0.5118, 0.0699, 0.3206], ["Cl", "1a", 0.5222, 0.4712, 0.9707], ["Cl", "1a", 0.4902, 0.9835, 0.7528], ["Cl", "1a", 0.7773, 0.2922, 0.7428], ["Cl", "1a", 0.8751, 0.2949, 0.3095], ["Cl", "1a", 1.0467, 0.6034, 0.7378]], "relaxed_in": "r²SCAN+rVV10", "starting_structure": "a guess, made by putting other elements into another crystal's structure, with its cell estimated from like compounds, by learned potentials and a fit to DFT's volumes"}, "ground_state": {"method": "r²SCAN+rVV10", "program": "dft", "energy_above_hull_meV_per_atom": 23, "magnetic_order": "none"}, "notes_on_the_results": {"notes": ["Without the coupling, neither edge is a threefold level that lies clear of the other bands, so no split-off energy is given.", "Spins at the valence edge: the band's two branches lie 12 meV apart, with their spins roughly along [3 2 −3]. The edge is a valley away from the k-points at which time reversal makes them meet, so it has no linear coefficient. Of such points the band comes nearest to the edge at the zone-boundary point k = (0.5, 0, −0.5), 9.4 meV lower, near which its branches part by 2αk, with α of 0.34 eV Å roughly along [1 1 0] and next to nothing across it.", "Spins at the conduction edge: the band's two branches lie within 1 meV of each other. Near the zone-boundary point k = (0.5, 0, −0.5) they have no splitting that is linear in k, or one with a coefficient under 0.05 eV Å. The fit gives about 0.010, which is too small to be resolved here.", "The remaining notes are on the crystal's structure and ground state.", "The crystal's relaxation moved far from the starting structure.", "Another structure of this formula, one built by analogy with a form of CsI₄, in space group P2_1/c, lies 8 meV per atom below the crystal."]}, "run_times": {"this_property": ["r²SCAN single point (10 atoms, 32 k-points): 9 s on 4 vCPUs (AMD EPYC).", "r²SCAN single point (10 atoms, 120 k-points): 16 s on 16 vCPUs (Intel Xeon).", "r²SCAN single point with band energies, 2 runs (10 atoms, 32 k-points): 10 s (bands at 85 k-points) and 12 s (bands at 110 k-points) on 16 vCPUs (AMD EPYC).", "r²SCAN+SOC single point with band energies (10 atoms, 32 k-points, with a search for the band edges over many further k-points): 3.9 min on 16 vCPUs (AMD EPYC).", "Together these used 73 vCPU-minutes."]}}